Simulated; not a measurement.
{"material": "amorphous C₆₄H₂₆B₁₀ at 2.076 g/cm³", "nominal_atomic_percent": {"B": 10.0, "C": 64.0, "H": 26.0}, "how_its_cells_were_made": "Learned potentials (NEPs) cooled 6 melts of about 122 atoms (starting temperature 4000 K) at 8.8 to 140 K/ps, at the stated density. Of several coolings of each, the amorphous one of lowest energy was annealed by the learned potential PET-MAD. The amorphous ones were 6 from NEP89. VASP, in r²SCAN+rVV10 without spin, then relaxed each glass's atoms at 0 K. Springs hindered gas molecules from forming while it was hot. The density is an input. So fast a quench leaves far more dangling bonds than a real film has, and the composition may really crystallise or unmix.", "cells": 6, "density": {"method": "It's an input.", "g_per_cm3": 2.08}, "pressure": {"method": "The static pressure at that density, in r²SCAN+rVV10 by our DFT code.", "known_error": "It was within 1.5 GPa of VASP's in 19 films. It depends on the quench, and isn't a prediction of a deposited film's stress.", "gpa": 5.3}, "thermal_conductivity": {"method": "Calculated by the harmonic theory of Allen and Feldman, in r²SCAN+rVV10 without spin, by our plane-wave PAW DFT code. That relaxed each cell's atoms again at its volume, to 0.003 eV/Å, and found its force constants by perturbation theory, at 500 eV and the k-point (¼, ¼, ¼). They were interpolated to 4×4×4 wavevectors. The long-ranged forces of the Born charges are left out in every cell, and the levels there are smeared by 0.05 eV. A mode's diffusivity sums its couplings to the others by the heat flux, and we gave that sum's delta function a Gaussian's standard deviation of 2.5 to 2.6 meV, which is four spacings of the lower half of the modes. The modes have Bose–Einstein statistics, and the structure is frozen at every temperature. Anharmonicity, the long free paths of sound waves, any electrons' heat and a film's interfaces are left out.", "known_error": "It failed its check, and can read far too low. For 17 films of silicon nitride, silicon and carbon at room temperature, it gave a median 0.7 of the measured value, and 0.4 to 1.0 for eight in ten. It told them apart no better than one constant does. Hydrogenated silicon came out at a third of the measured value, and a bulk diamond-like carbon at under a tenth. Three carbon films read 0.8 to 1.5 at room temperature, and 0.4 to 0.9 at 100 K.", "numerical_tests": "In tests on ten networks' cells, more k-points moved the value at 300 K by 1% or less, and the Born charges' forces by up to 3%. Twice the atoms raised silicon's by 11%. VASP's force constants, with our own sum, agreed within about 1% in one cell.", "cautions": ["Some of these results are doubtful; see the notes after them."], "at_300_k_w_per_m_k": 1.43, "its_standard_error_over_the_cells": 0.03, "by_cell_at_300_k_w_per_m_k": {"1": 1.47, "2": 1.31, "3": 1.49, "4": 1.44, "5": 1.38, "6": 1.45}, "thermal_diffusivity_at_300_k_mm2_per_s": 0.754, "by_temperature_w_per_m_k": {"100 K": 0.405, "150 K": 0.699, "200 K": 0.976, "250 K": 1.22, "300 K": 1.43, "400 K": 1.73, "500 K": 1.94, "600 K": 2.08}, "notes_on_the_results": {"cautions": ["In every cell, halving or doubling the Gaussian changes the value at 100 K by 10 to 21%.", "Cell 5: Its response to a field was very uneven, or off by over 10% by the program's estimate, so it was run again without the field."]}}, "minimum_thermal_conductivity": {"method": "Cahill and Pohl's formula, for comparison, with the speeds of sound from Voigt's averages of VASP's r²SCAN+rVV10 elastic constants. For those a learned potential proposed how the ions follow a strain.", "known_error": "For 17 films, the value at 300 K was a median 0.75 of the measured one, and 0.55 to 1.5 for eight in ten. It told them apart no better than one constant does.", "longitudinal_and_transverse_speeds_km_per_s": [11.1, 6.34], "at_300_k_w_per_m_k": 1.9, "at_high_temperature_w_per_m_k": 3.5}, "thermodynamics": {"method": "Our harmonic sums over the same r²SCAN+rVV10 modes of our DFT code, at constant volume.", "known_error": "They weren't checked against measurements. They leave out anharmonicity, expansion, the glass transition and the configurational entropy.", "heat_capacity_j_per_g_k": {"100 K": 0.17, "150 K": 0.339, "200 K": 0.526, "250 K": 0.72, "300 K": 0.911, "400 K": 1.26, "500 K": 1.53, "600 K": 1.75}, "vibrational_entropy_at_300_k_j_per_k_and_mole_of_atoms": 5.31, "zero_point_energy_mev_per_atom": 197.0}, "vibrations": {"method": "Our sums over the same harmonic r²SCAN+rVV10 modes and Allen–Feldman diffusivities of our DFT code, with the cells pooled. A participation ratio is 1 where all atoms share a mode's energy equally.", "known_error": "They weren't checked against measurements. In four cells of various glasses, VASP's wavenumbers agreed within about 5 cm⁻¹ (root mean square). So small a cell describes the lowest band poorly, and overstates a localised mode's participation ratio.", "columns": ["per cent of the modes", "their mean diffusivity in mm²/s", "per cent of the conductivity at 300 K", "their mean participation ratio at Γ"], "by_wavenumber_per_cm": {"0 to 200": [3.9, 1.393, 21.1, 0.33], "200 to 400": [10.4, 0.887, 31.3, 0.39], "400 to 600": [12.6, 0.768, 24.7, 0.43], "600 to 800": [13.6, 0.628, 14.8, 0.41], "800 to 1000": [12.5, 0.416, 5.5, 0.32], "1000 to 1200": [13.7, 0.237, 1.9, 0.28], "1200 to 1400": [14.7, 0.121, 0.6, 0.2], "1400 to 1600": [8.6, 0.057, 0.1, 0.11], "1600 to 1800": [1.4, 0.009, 0.0, 0.04], "2000 to 2200": [0.1, 0.0, 0.0, 0.01], "2200 to 2400": [0.1, 0.0, 0.0, 0.01], "2400 to 2600": [0.1, 0.0, 0.0, 0.01], "2600 to 2800": [0.5, 0.001, 0.0, 0.01], "2800 to 3000": [2.2, 0.003, 0.0, 0.01], "3000 to 3200": [4.5, 0.002, 0.0, 0.01], "3200 to 3400": [1.1, 0.002, 0.0, 0.01]}}, "run_times": ["r²SCAN+rVV10 relaxation, perturbation theory and Allen–Feldman sums in our DFT code, 6 runs (122 to 123 atoms): 404 to 455 s each on 16 vCPUs (AMD EPYC).", "r²SCAN+rVV10 relaxation, perturbation theory with a field and Allen–Feldman sums in our DFT code (122 atoms): 534 s on 16 vCPUs (AMD EPYC)."]}